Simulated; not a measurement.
{"formula": "NiMnTi2O6", "space_group": "R3", "property": "lattice thermal conductivity", "of": {"temperature_K": 300}, "method": {"name": "the phonons' Boltzmann equation with three-phonon, four-phonon and isotope scattering but none by spins, and wave-like tunnelling between branches, on forces from r²SCAN+U", "program": "The DFT code, phono3py 4.13 and FourPhonon 1.3, with our own scripts for the force constants", "known_error": "In our test of r²SCAN near 300 K on 44 crystals that are bonded in three dimensions, it lay typically 13% above single crystals' measured values and 50% above polycrystals', and one in ten was off by a factor of 2. None of those was a metal or a magnet, or held hydrogen."}, "notes": ["The crystal is taken as perfectly ordered, and any mixing of its elements on one kind of site, as in a solid solution, would usually lower the conductivity, and greatly if their masses differ widely.", "The conductivity is a mean over directions, for the perfect lattice as it is at 0 K, whether or not that survives to this temperature.", "The force constants were fitted to the forces in 70 randomly displaced supercells, with Born charges found by perturbation theory with PBEsol+U, on the crystal as relaxed in that, with a U of 3.9 eV on Mn and 6.2 eV on Ni.", "The forces are those of the antiferromagnetic state that was calculated, at 0 K. Heat that the spins carry is left out, and so is their scattering of phonons. That scattering would lower the lattice's part, above all where the spins are disordered. In our test at 300 K, MnF₂, MnO and MnTe, and NiO and Fe₂O₃ with a U, came out at 0.7 to 1.4 times their measured conductivities, but Cr₂O₃ at 3.4 times.", "The strongest bonds set the cubic forces' share, which says little of a loosely held atom.", "The carriers' medians are weighted by the heat that each mode carries, and that of the free path needn't be the product of the other two. These medians follow whichever modes still carry the heat, so more scattering can raise them.", "Branches are counted from the lowest at each wavevector.", "The phonons' mesh has 1,089 wavevectors, and a listed mode's share of the heat is that of all its equivalent wavevectors together. The modes nearest Γ also stand for the longer waves that the mesh misses, so their shares, and those of the lowest frequencies, depend on the mesh.", "Tunnelling between branches is in the conductivity, and is left out of the shares of the heat and of the medians.", "An element's sites are numbered in the order in which the structure lists them.", "The heat capacity and the diffusivity too are the vibrations' alone.", "Wavevectors q are in the reciprocal axes of the conventional cell.", "The remaining notes are on the crystal's structure and ground state.", "In our tests on oxides, the gap in r²SCAN with a U missed measured ones by 0.5 eV on average, and was about as often too wide as too narrow.", "r²SCAN+U can choose the wrong magnetic order, or give one to a crystal that really has none."], "structure": {"cell": {"a": 5.096, "c": 14.015}, "sites": [["Ni", "3a", 0, 0, 0], ["Mn", "3a", 0, 0, 0.2896], ["Ti", "3a", 0, 0, 0.5016], ["Ti", "3a", 0, 0, 0.7933], ["O", "9b", 0.0132, 0.3169, 0.4046], ["O", "9b", 0.0505, 0.6993, 0.562]], "relaxed_in": "r²SCAN+U (U = 2.4 eV on Ni, 1.7 eV on Mn and 1.4 eV on Ti)", "starting_structure": "a calculated one from the Alexandria database"}, "values": {"conductivity_W_per_m_K": 9.0, "conductivity_by_axis_W_per_m_K": {"a": 9.2, "b": 9.2, "c": 8.5}, "isotopically_pure_conductivity_W_per_m_K": 9.0, "conductivity_in_100_nm_grains_W_per_m_K": 5.4, "conductivity_by_axis_within_one_100_nm_grain_W_per_m_K": {"a": 5.6, "b": 5.6, "c": 5.0}, "frequency_below_which_heat_is_carried_in_100_nm_grains_cm-1": {"50%": 99, "90%": 239}, "percent_of_heat_by_the_lowest_three_branches_in_100_nm_grains": 77, "lattice_thermal_diffusivity_mm2_per_s": 3.0, "isochoric_heat_capacity_MJ_per_m3_K": 3.0, "heat_carriers": {"median_free_path_nm": 58, "median_speed_km_per_s": 4.0, "median_lifetime_ps": 11, "percent_of_heat_capacity_that_carries_half_the_heat": 0.49}, "frequency_below_which_heat_is_carried_cm-1": {"50%": 76, "90%": 198}, "percent_of_heat_by_frequency_cm-1": {"0 to 50": 19, "50 to 100": 48, "100 to 150": 18, "150 to 200": 5, "200 to 250": 5, "250 to 300": 2, "over 300": 3}, "percent_of_heat_by_branch": {"1": 23, "2": 32, "3": 31, "4": 1, "5": 2, "6": 2, "7 to 30": 9}, "modes_that_carry_the_most_heat": [{"branch": 3, "at": "q = (1/11, 0, 0)", "equivalent_wavevectors": 6, "frequency_cm-1": 57, "speed_km_per_s": 8.2, "lifetime_ps": 38, "percent_of_heat": 10.5}, {"branch": 2, "at": "q = (1/11, 0, 1/3)", "equivalent_wavevectors": 6, "frequency_cm-1": 45, "speed_km_per_s": 4.2, "lifetime_ps": 65, "percent_of_heat": 4.8}, {"branch": 3, "at": "q = (0, 0, 1/3)", "equivalent_wavevectors": 2, "frequency_cm-1": 58, "speed_km_per_s": 7.2, "lifetime_ps": 49, "percent_of_heat": 4.7}, {"branch": 1, "at": "q = (0, 1/11, 1/3)", "equivalent_wavevectors": 6, "frequency_cm-1": 43, "speed_km_per_s": 4.3, "lifetime_ps": 45, "percent_of_heat": 3.4}, {"branch": 1, "at": "q = (1/11, 0, 0)", "equivalent_wavevectors": 6, "frequency_cm-1": 26, "speed_km_per_s": 3.8, "lifetime_ps": 52, "percent_of_heat": 3.2}, {"branch": 2, "at": "q = (1/11, 0, 0)", "equivalent_wavevectors": 6, "frequency_cm-1": 29, "speed_km_per_s": 4.3, "lifetime_ps": 37, "percent_of_heat": 2.8}, {"branch": 3, "at": "q = (1/11, 0, 1/3)", "equivalent_wavevectors": 6, "frequency_cm-1": 79, "speed_km_per_s": 7.4, "lifetime_ps": 12, "percent_of_heat": 2.6}, {"branch": 2, "at": "q = (0, 1/11, 1/3)", "equivalent_wavevectors": 6, "frequency_cm-1": 45, "speed_km_per_s": 4.2, "lifetime_ps": 32, "percent_of_heat": 2.4}], "heat_capacity_weighted_anharmonic_linewidth_percent_of_frequency": 2.3, "cubic_forces_at_classical_thermal_displacements_percent_of_harmonic": 15, "four_phonon_percent_of_heat_carrying_phonons_scattering": 5, "tunnelling_percent_of_conductivity": 5}, "ground_state": {"method": "r²SCAN+U", "program": "dft", "energy_above_hull_meV_per_atom": 4, "magnetic_order": "antiferromagnetic"}, "notes_on_the_results": {"notes": ["The conductivity would be 5% higher without four-phonon scattering, and unchanged in the relaxation-time approximation.", "Our own correction for the longest sound waves, which phono3py's mesh samples poorly, gives 15% of the conductivity.", "The grains' walls are taken to scatter every phonon. The conductivity in grains includes 0.48 W/(m K) of tunnelling, which was calculated again with the walls' scattering added to the modes' widths. The values by axis within one grain include tunnelling.", "Tunnelling isn't calculated again for the mean values without four-phonon scattering and with one isotope of each element, but is held at 0.48 W/(m K).", "By the fitted force constants, the lowest optical mode at Γ is 172 cm⁻¹, moving the atoms mostly along c, with 57% of its kinetic energy on Mn, 28% on Ni and 12% on Ti; and the lowest mode of the waves that double the cell, at q = (0, 0, 3/2), is 120 cm⁻¹, moving the atoms mostly perpendicular to c, with 48% of its kinetic energy on Ti (28% on Ti1 and 19% on Ti2), 29% on O (18% on O2 and 10% on O1) and 24% on Mn. A mode can be low because its atoms are heavy, so these shares needn't show which atom is held most loosely.", "A separate calculation of its harmonic spectrum, by frozen waves, found no imaginary mode at its own wavevectors."]}, "run_times": {"this_property": ["Drawing of randomly displaced supercells: 2 s on 4 vCPUs (AMD EPYC).", "r²SCAN+U single point, 74 runs (spin-polarised): from 21 s (100 atoms, 4 k-points) to 2.0 min (100 atoms, 2×2×2 k-mesh) on 16 vCPUs, summing to 60 min.", "PBEsol+U single point (20 atoms, 49 k-points, spin-polarised): 16 s on 4 vCPUs (Intel Xeon).", "PBEsol+U single point (20 atoms, 242 k-points, spin-polarised): 15 s on 16 vCPUs (Intel Xeon).", "PBEsol+U relaxation (20 atoms, 49 k-points, spin-polarised, 6 steps): 14 s on 16 vCPUs (Intel Xeon).", "PBEsol+U single point with band energies, 3 runs (20 atoms, 242 k-points, spin-polarised): from 14 s (bands at 48 k-points) to 27 s (bands at 37 k-points) on 16 vCPUs, summing to 67 s.", "PBEsol+U DFPT permittivity and Born charges with their ground state (20 atoms, 81 k-points, further k-points of its own for the field's response, spin-polarised): 46 s on 16 vCPUs (Intel Xeon).", "phono3py and FourPhonon, phonon Boltzmann transport with three-phonon scattering and randomly sampled four-phonon processes, after a fit of force constants to given forces (10 atoms, 1,089 three-phonon q-points): 3.0 min on 16 vCPUs (AMD EPYC).", "Together these used 18 vCPU-hours."]}}